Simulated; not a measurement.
{"formula": "Tl2Pb(SeO4)2", "space_group": "R-3m", "property": "surface energy and band edges", "of": {"face": "(1 1 -2 0)", "termination": "2 O, with Tl2PbSe2O4 at 1.35 Å beneath it as cut"}, "method": {"name": "r²SCAN+rVV10 on a slab, with HSE06 for the band edges that are marked so", "program": "dft", "known_error": "In our tests on ten faces, ionisation energies were on average 0.4 eV off in HSE06 and 0.8 in r²SCAN, and up to 1.1 and 1.7 too low (MgO), and seven faces' affinities 0.3 and 0.4 eV off on average, and up to 0.9 and 1.2; the surface energy is untested."}, "notes": ["The cut parts a slightly buckled plane of atoms, and a face that ends in the whole plane can have very different values.", "The cut breaks 16.5 Tl–O (3.01 to 3.03 Å) and 5.5 Pb–O (2.62 Å) bonds per nm², for the two new faces together.", "The slab is bare and stoichiometric. A learned potential (PET-OMat) chose its cut and starting positions, from which r²SCAN+rVV10 relaxed it, with its middle held. A reconstruction may have been missed.", "The remaining notes are on the crystal's structure and ground state.", "The gap in r²SCAN+rVV10 is typically 20 to 30% too narrow, by our tests.", "With spin–orbit coupling a gap in r²SCAN+rVV10 is usually too narrow, so it needn't be nearer the real one than the gap without."], "values": {"surface_energy_J_per_m2": 0.42, "ionisation_energy_eV": 7.18, "electron_affinity_eV": 3.25, "ionisation_energy_hse06_eV": 7.69, "electron_affinity_hse06_eV": 2.83, "gap_at_face_eV": 3.93, "tensile_surface_stress_averaged_over_directions_N_per_m": 0.5, "outer_atoms_move_out_from_slab_middle_A": {"O": 0.06}}, "structure": {"cell": {"a": 5.724, "c": 21.971}, "sites": [["Tl", "6c", 0, 0, 0.2002], ["Pb", "3a", 0, 0, 0], ["Se", "6c", 0, 0, 0.3965], ["O", "6c", 0, 0, 0.3218], ["O", "18h", 0.157, 0.843, 0.5779]], "relaxed_in": "r²SCAN+rVV10", "starting_structure": "a calculated one from the Materials Cloud three-dimensional crystals database, as copied in the data set Massive Atomic Diversity", "slab": {"atoms": 78, "thickness_A": 17.2, "surface_cell": {"a": 8.03, "b": 9.87, "gamma": 66.4}}}, "ground_state": {"method": "r²SCAN+rVV10", "program": "dft", "energy_above_hull_meV_per_atom": 0, "magnetic_order": "none"}, "notes_on_the_results": {"notes": ["The values leave out spin–orbit coupling, which takes the crystal's gap from 3.93 to 3.70 eV, and can move both band edges."]}, "run_times": {"this_property": ["The learned potential PET-OMat, first guess at the structure, which DFT may not use (13 atoms): 10 s on 4 vCPUs (AMD EPYC).", "The learned potential PET-OMat, screening and relaxations of candidate slabs, 3 runs (at most 128 atoms): from 1.9 min (1 face) to 5.6 min (12 faces) on 16 vCPUs (AMD EPYC), summing to 11 min.", "r²SCAN+rVV10 relaxation in a fixed cell, 6 runs (cell with vacuum): from 13 s (26 atoms, 9 k-points, 5 steps) to 92 s (130 atoms, 4 k-points, 7 steps) on 16 vCPUs, summing to 4.5 min.", "r²SCAN+rVV10 single point, 5 runs: from 8 s (13 atoms, 4×4×4 k-mesh) to 22 s (26 atoms, 30 k-points) on 4 vCPUs (AMD EPYC), summing to 71 s.", "r²SCAN+rVV10 single point, 7 runs (cell with vacuum): from 11 s (39 atoms, 16 k-points) to 65 s (130 atoms, 6 k-points) on 16 vCPUs (AMD EPYC), summing to 3.5 min.", "r²SCAN+rVV10 single point with band energies, 3 runs (cell with vacuum): from 19 s (39 atoms, 16 k-points, bands at 12 k-points) to 2.9 min (130 atoms, 6 k-points, bands at 17 k-points) on 16 vCPUs (AMD EPYC), summing to 4.3 min.", "r²SCAN+rVV10 single point with band energies, 2 runs (13 atoms, bands at 1 k-point): 6 s (25 k-points) and 8 s (49 k-points) on 4 vCPUs (AMD EPYC).", "HSE06 single point with band energies (13 atoms, 25 k-points, bands at 7 k-points): 17 s on 16 vCPUs (Intel Xeon).", "HSE06 single point, 3 runs (cell with vacuum): from 20 s (26 atoms, 9 k-points) to 3.0 min (78 atoms, 4 k-points) on 16 vCPUs (AMD EPYC), summing to 4.5 min.", "Together these used 7.7 vCPU-hours.", "These runs were for 3 cuts of its faces together."]}}